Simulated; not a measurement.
{"formula": "SrMgCuGe2", "space_group": "I-4m2", "property": "relaxed structure and formation energy", "method": {"name": "r²SCAN", "program": "dft", "known_error": "On alloys and other crystals with few anions or none in our tests, it missed measured formation enthalpies by 0.05 eV per atom and volumes by 1.5% on average. Its competing phases and elements may have used any of our builds. Put on one zero, their energies agreed within 0.13 meV per atom in nine of ten, but about one magnetic run in fifty ended in another state."}, "notes": ["A learned potential took the relaxation's first steps, and DFT finished it. No distortion of lower symmetry was looked for, except any that an order of spins or orbitals brings, so the crystal may be unstable against one.", "The hull is built from a list of measured and predicted phases of these elements, in the same method. Most of those were relaxed by a learned potential and then loosely by DFT, which in a few left the potential's cell as it was.", "In our tests the cohesive energies of 22 transition metals missed by 0.4 eV per atom on average, and a compound carries its elements' errors in proportion.", "The states at the Fermi level are averaged over about 0.1 eV.", "The formation energy is relative to fcc Sr (ferromagnetic in r²SCAN, unlike the real metal; the moments lower that metal by about 8 meV per Sr atom), hcp Mg, fcc Cu and diamond Ge.", "Our list of phases has no other structure of this formula, so none was compared."], "structure": {"cell": {"a": 4.323, "c": 11.019}, "sites": [["Sr", "2a", 0, 0, 0], ["Mg", "2c", 0, 0.5, 0.25], ["Cu", "2d", 0, 0.5, 0.75], ["Ge", "4e", 0, 0, 0.3854]], "relaxed_in": "r²SCAN", "before_relaxation": {"source": "a calculated one from the Open Quantum Materials Database", "space_group": "I-4m2", "cell": {"a": 4.342, "c": 11.104}, "sites": [["Sr", "2a", 0, 0, 0], ["Mg", "2c", 0, 0.5, 0.25], ["Cu", "2d", 0, 0.5, 0.75], ["Ge", "4e", 0, 0, 0.3852]]}}, "values": {"formation_energy_eV_per_atom": -0.448, "energy_above_hull_meV_per_atom": 34, "cohesive_energy_eV_per_atom": 3.48, "band_gap_eV": 0.0, "states_at_fermi_level_per_eV_per_atom": 0.23, "unenhanced_sommerfeld_coefficient_mJ_per_K2_per_mol_of_atoms": 0.54, "density_g_per_cm3": 5.17, "volume_Å3_per_atom": 20.6, "magnetic_order": "none", "dimensions_of_bonding": 3, "is_polar": false, "nearest_neighbours_Å": {"Ge–Ge": 2.53, "Cu–Ge": 2.63, "Mg–Ge": 2.63, "Sr–Ge": 3.31}, "neighbours": {"Sr": "8 Ge at 3.31 Å, 4 Mg at 3.50 Å and 4 Cu at 3.50 Å", "Mg": "4 Ge at 2.63 Å, 4 Cu at 3.06 Å and 4 Sr at 3.50 Å", "Cu": "4 Ge at 2.63 Å, 4 Mg at 3.06 Å and 4 Sr at 3.50 Å", "Ge": "1 Ge at 2.53 Å, 2 Mg at 2.63 Å, 2 Cu at 2.63 Å and 4 Sr at 3.31 Å"}, "lowest_mixture_of_other_formulas": [{"formula": "Sr2CuGe3", "space_group": "Fmmm", "share_of_atoms": 0.6, "formation_energy_eV_per_atom": -0.617, "structure_is_from": "Alexandria"}, {"formula": "Mg2Ge", "space_group": "Fm-3m", "share_of_atoms": 0.2, "formation_energy_eV_per_atom": -0.351, "structure_is_from": "the Materials Project"}, {"formula": "Mg2Cu3Ge", "space_group": "P6_3/mmc", "share_of_atoms": 0.2, "formation_energy_eV_per_atom": -0.211, "structure_is_from": "the Materials Project"}], "energy_above_that_mixture_meV_per_atom": 34}, "notes_on_the_results": {"notes": ["No moments survive from a start with parallel spins."]}, "run_times": {"relaxation_and_ground_state": ["The learned potential PET-MAD, first guess at the structure, which DFT may not use (5 atoms): 13 s on 4 vCPUs (AMD EPYC).", "r²SCAN single point, 4 runs (5 atoms): from 6 s (288 k-points, light settings) to 13 s (864 k-points) on 4 vCPUs (AMD EPYC), summing to 36 s.", "r²SCAN relaxation (5 atoms, 400 k-points, 5 steps): 10 s on 4 vCPUs (AMD EPYC).", "r²SCAN single point with band energies (5 atoms, 512 k-points, bands at 184 k-points): 21 s on 4 vCPUs (AMD EPYC).", "Together these used 5.3 vCPU-minutes."]}}